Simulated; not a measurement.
{"series": "Capture at the levels of Mg_Al–Zr_Al in wurtzite AlN", "what_changes": "the charge", "about": "These values are gathered from the members' own records, and the series may have further members that aren't given here. A pair of members is compared in the methods that have both. The methods disagree on it if two put it in opposite orders, each by more than any stated margin, and it's otherwise too close to tell if one is within that margin. Signs are counted likewise. A percentage is null where the mean size is within the margin. Agreement between methods doesn't show that they're right.", "quantities": [{"quantity": "the level above the valence band, in eV", "methods_and_checks": ["DFT, in supercells of 120 to 224 sites, with the screened hybrid HSE06, r²SCAN with 1/ε∞ of exact exchange (DD-r²SCAN), the middle-range hybrid HISS and plain r²SCAN. Each has its own band edges and its own curves, along the line between the two charges' minima. A small v is a vacancy. HSE06's levels passed their lab check, missing 55 measured ones, mostly in Si, Ge and GaN, by 0.13 eV on average (10% of the gap), while HISS's and r²SCAN's failed it. HSE06's differences within a host missed by 0.14 eV, nearly their own mean size, its only three in oxides were about 0.4 eV too shallow, and no gate oxide or silicon nitride was checked."], "members": [{"member": "(+1/0)", "note": "Its own record has further notes. It's outside the gap in r²SCAN.", "HSE06": 0.25, "DD-r²SCAN": 0.74, "HISS": 0.63, "r²SCAN": -0.11}, {"member": "(0/-1)", "HSE06": 5.04, "DD-r²SCAN": 5.55, "HISS": 5.52, "r²SCAN": 4.52}], "agreement": {"margin": 0.03, "all methods": {"on_each_member's_sign": {"agree": 1, "disagree": 1}, "on_each_pair's_order": {"agree": 1, "disagree": 0}}, "DD-r²SCAN against HSE06": {"on_each_member's_sign": {"agree": 2, "disagree": 0}, "on_each_pair's_order": {"agree": 1, "disagree": 0}, "mean_difference": 0.5, "mean_absolute_difference_as_percent_of_the_mean_size": 18.9, "mean_absolute_difference_in_changes_between_members_as_percent_of_their_mean_size": 0.4}, "HISS against HSE06": {"on_each_member's_sign": {"agree": 2, "disagree": 0}, "on_each_pair's_order": {"agree": 1, "disagree": 0}, "mean_difference": 0.43, "mean_absolute_difference_as_percent_of_the_mean_size": 16.3, "mean_absolute_difference_in_changes_between_members_as_percent_of_their_mean_size": 2.1}, "r²SCAN against HSE06": {"on_each_member's_sign": {"agree": 1, "disagree": 1}, "on_each_pair's_order": {"agree": 1, "disagree": 0}, "mean_difference": -0.44, "mean_absolute_difference_as_percent_of_the_mean_size": 16.6, "mean_absolute_difference_in_changes_between_members_as_percent_of_their_mean_size": 3.3}}}, {"quantity": "the mean of the two charges' relaxation energies, in eV", "methods_and_checks": ["DFT, in supercells of 120 to 224 sites, with the screened hybrid HSE06, r²SCAN with 1/ε∞ of exact exchange (DD-r²SCAN), the middle-range hybrid HISS and plain r²SCAN. Each has its own band edges and its own curves, along the line between the two charges' minima. A small v is a vacancy. These missed their lab check: 20 in HSE06, mostly in GaN, were too large by 0.17 eV on average (53% of their mean), as an offset and not a factor, though changes within a host were good to 28%."], "members": [{"member": "(+1/0)", "note": "Its own record has further notes. HSE06's and r²SCAN's rest on an extended curve.", "HSE06": 0.68, "DD-r²SCAN": 0.8, "HISS": 0.9, "r²SCAN": 0.42}, {"member": "(0/-1)", "HSE06": 0.77, "DD-r²SCAN": 0.82, "HISS": 0.84, "r²SCAN": 0.74}], "agreement": {"margin": 0.03, "all methods": {"on_each_member's_sign": {"agree": 2, "disagree": 0}, "on_each_pair's_order": {"agree": 0, "disagree": 1}}, "DD-r²SCAN against HSE06": {"on_each_member's_sign": {"agree": 2, "disagree": 0}, "on_each_pair's_order": {"agree": 0, "disagree": 0, "too_close_to_tell": 1}, "mean_difference": 0.085, "mean_absolute_difference_as_percent_of_the_mean_size": 11.7, "mean_absolute_difference_in_changes_between_members_as_percent_of_their_mean_size": 77.8}, "HISS against HSE06": {"on_each_member's_sign": {"agree": 2, "disagree": 0}, "on_each_pair's_order": {"agree": 0, "disagree": 1}, "mean_difference": 0.145, "mean_absolute_difference_as_percent_of_the_mean_size": 20.0, "mean_absolute_difference_in_changes_between_members_as_percent_of_their_mean_size": 166.7}, "r²SCAN against HSE06": {"on_each_member's_sign": {"agree": 2, "disagree": 0}, "on_each_pair's_order": {"agree": 1, "disagree": 0}, "mean_difference": -0.145, "mean_absolute_difference_as_percent_of_the_mean_size": 20.0, "mean_absolute_difference_in_changes_between_members_as_percent_of_their_mean_size": 255.6}}}]}